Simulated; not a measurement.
{"material": "amorphous Zr₅₀N₄₀Ir₁₀", "nominal_atomic_percent": {"Ir": 10.0, "N": 40.0, "Zr": 50.0}, "how_its_cells_were_made": "The learned potential PET-MAD-S 1.6 cooled 6 melts of about 100 atoms (starting temperature 3900 to 4200 K) at 86 to 92 K/ps, with its pressure corrected to DFT's, to 45% of their starting temperature, and then to 300 K in a few ps. VASP, in r²SCAN at one k-point, without spin, then relaxed each glass's atoms and volume at 0 K. Springs keep nitrogen atoms from pairing while a cell is hot, so a real melt might lose that nitrogen as gas. So fast a quench leaves more disorder than a real glass has, and the composition may really crystallise or unmix.", "cell": "Number 4 of 6. One cell's values scatter about the glass's.", "atoms_in_the_cell": {"Ir": 10, "N": 40, "Zr": 50}, "structure": {"method": "A learned potential's quench, relaxed in r²SCAN by VASP.", "cubic_cell_side_angstrom": 11.384, "positions_angstrom": {"Ir": [[9.83, 3.01, 1.32], [9.79, 4.26, 10.14], [7.84, 3.47, 8.35], [11.04, 1.85, 6.93], [0.42, 6.11, 9.61], [1.11, 3.38, 10.46], [7.14, 8.01, 4.59], [4.44, 4.91, 6.09], [5.9, 3.27, 4.45], [1.55, 3.79, 6.13]], "N": [[2.04, 9.52, 10.05], [1.14, 2.58, 3.88], [8.11, 10.73, 6.88], [8.6, 0.5, 10.43], [9.56, 9.57, 1.06], [3.66, 10.7, 1.49], [6.35, 10.33, 9.7], [1.5, 4.88, 2.37], [0.4, 11.03, 4.49], [3.56, 2.84, 1.84], [1.15, 7.17, 0.66], [6.73, 6.99, 8.01], [4.15, 7.46, 10.64], [6.56, 5.91, 2.11], [9.81, 6.11, 2.48], [10.16, 8.94, 6.05], [4.86, 4.71, 11.2], [11.28, 11.11, 10.17], [9.38, 8.65, 9.21], [4.16, 3.33, 8.76], [1.57, 8.57, 6.93], [6.54, 9.46, 1.11], [5.75, 0.62, 7.23], [3.41, 11.15, 4.32], [3.79, 0.73, 10.19], [8.7, 0.57, 4.35], [3.67, 7.94, 4.83], [2.75, 0.14, 7.27], [1.3, 8.79, 2.79], [9.33, 4.82, 5.29], [0.66, 0.65, 1.63], [9.47, 3.04, 3.42], [7.32, 7.22, 10.81], [9.29, 6.63, 7.11], [5.87, 1.72, 0.86], [4.35, 9.01, 7.85], [7.75, 3.65, 1.42], [6.22, 11.26, 3.23], [4.09, 7.69, 2.19], [3.75, 6.19, 7.67]], "Zr": [[5.37, 5.04, 9.15], [8.61, 6.57, 9.22], [5.73, 8.27, 9.4], [8.06, 4.77, 3.42], [8.31, 5.68, 0.75], [5.78, 7.47, 0.93], [7.46, 5.45, 6.49], [5.55, 2.69, 7.13], [11.18, 4.38, 3.94], [5.13, 6.3, 3.78], [1.88, 0.07, 11.08], [4.01, 2.7, 10.94], [0.95, 10.61, 8.34], [1.43, 2.71, 1.59], [4.71, 9.43, 3.38], [2.21, 6.84, 2.93], [10.17, 0.19, 0.56], [3.19, 9.74, 6.13], [0.58, 8.93, 4.87], [7.86, 9.9, 2.67], [8.12, 9.49, 10.77], [2.92, 5.74, 0.07], [10.78, 8.1, 2.01], [3.06, 3.93, 3.82], [10.51, 4.74, 7.29], [4.53, 1.18, 2.97], [4.51, 10.98, 8.55], [1.85, 1.07, 5.46], [2.2, 6.51, 5.92], [5.58, 3.94, 1.68], [2.35, 4.71, 8.41], [6.71, 11.37, 5.41], [1.84, 10.75, 2.76], [9.63, 7.05, 4.85], [8.69, 2.69, 5.64], [11.23, 8.78, 10.54], [7.6, 1.69, 2.74], [2.71, 7.87, 8.85], [7.76, 2.42, 10.98], [2.73, 8.71, 0.64], [11.06, 7.83, 7.72], [11.35, 5.34, 0.87], [2.42, 1.84, 8.53], [5.16, 7.52, 6.53], [8.21, 8.63, 6.98], [7.57, 0.42, 8.51], [10.51, 1.72, 9.4], [5.35, 11.15, 0.24], [10.77, 1.3, 3.44], [9.92, 11.03, 5.82]]}}, "density": {"method": "The volume that VASP's r²SCAN gave after the learned potential's quench.", "known_error": "Against 31 measured amorphous metals it was 3% high on average, and its root-mean-square error in a change was 9%.", "g_per_cm3": 7.93}, "resistivity": {"method": "Calculated by the Kubo–Greenwood formula, in r²SCAN without spin, by our plane-wave PAW DFT code, at 500 eV on a shifted 3×3×3 mesh. The formula's delta function is broadened to a half-width of 0.1 eV at 1/e of its height. The conductivity is averaged over the axes. The structure is VASP's relaxed one, with no thermal motion, so the temperature enters only by the Fermi function. Spin–orbit coupling, localisation beyond the cell, and a real sample's impurities, voids and surfaces are left out.", "known_error": "It narrowly missed our bar on 93 measured amorphous metals with under 40% of Mn, Fe and Co. It was about 10% low on average, and the root-mean-square error of the logarithm was 26% (32% among films), against 53% for one constant. By a split made afterwards, the 71 that are based on transition metals give 21% against 28%, with 83% of clearly different pairs in the right order, where our bar is 85%. All ten that measure over 300 µΩ cm came out at 0.4 to 0.7 of that. Only one of the 93 held nitrogen, and none was a boride or phosphide of an early transition metal.", "cautions": ["Some of these results are doubtful; see the notes after them."], "at_300_k_microohm_cm": 374.0, "at_other_broadenings_microohm_cm": {"0.05 eV": 424.0, "0.2 eV": 346.0, "0.4 eV": 306.0}, "notes_on_the_results": {"cautions": ["In this cell, the program found no broadening at which the conductivity is level at 300 K.", "The ten checked alloys that were calculated at over 200 µΩ cm came out at 0.5 to 1.4 of their measured values, and mostly too low."]}}, "density_of_states": {"method": "Our sums over the same levels, in r²SCAN without spin, by our plane-wave PAW DFT code, each broadened by exp(−x²/s²) with s = 0.15 eV, and counting both spins.", "known_error": "It wasn't checked against measurements. A measured Sommerfeld coefficient is larger than the bare one, by the electrons' coupling to vibrations and spins.", "at_the_fermi_level_per_ev_and_atom": 0.35}, "run_times": ["r²SCAN ground state and Kubo–Greenwood sums in our DFT code (100 atoms): 167 s on 16 vCPUs (AMD EPYC)."]}